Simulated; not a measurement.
{"material": "amorphous Ta₅₃Si₂₁Al₁₃Ti₁₃ oxide", "family": "optical oxide films and glasses", "design": {"base": "Ta", "second": "Al", "second_percent": 13, "third": "Ti", "third_percent": 13, "fourth": "Si", "fourth_percent": 21}, "nominal_atomic_percent": {"Al": 4.06, "O": 68.75, "Si": 6.56, "Ta": 16.56, "Ti": 4.06}, "method": "The learned potential PET-MAD-S 1.6 cooled 6 melts of about 97 atoms (starting temperature 3800 to 4500 K) at 84 to 98 K/ps, with its pressure corrected to DFT's, to 45% of their starting temperature, and then to 300 K in a few ps. r²SCAN+rVV10 then relaxed each glass's atoms and volume at 0 K. Springs kept the hot anions from pairing. So fast a quench leaves more disorder than a real glass has, and the composition may really crystallise or unmix. VASP then calculated the cells in r²SCAN+rVV10 at one k-point, without spin. A learned potential proposes how the ions follow a strain or a field, and directions in which it slides are pinned. That can leave one cell's modulus a fifth too high. The moduli are Voigt's averages, an upper bound. Neighbours are counted within 1.32 times the cation's usual distance to its three nearest anions, and their means are over the cations. The mean bond length averages each kind of bond's median. The formation energy is from the elements' crystals and molecules, with no correction. The electrons' responses are plain r²SCAN's. The spectrum is of independent electrons on a finer mesh, with the empty bands raised by HSE06's shift. Tauc's line is fitted where α is 30,000 to 200,000 per cm, and no gap is given where it ends well below the cells' lowest transitions. The index is at 633 nm, from ε∞ in a finite field, with that spectrum's dispersion.", "check_against_measurements": {"summary": "Against measurements on dense films and bulk glasses of oxides and oxynitrides, this method's mean error, and its root-mean-square error in a change, were: density 1% low and 5% (45 cases); Young's modulus 18% low and 21% (29 cases); index 1% high and 3% (34 cases); dielectric constant κ 3% low and 37% (76 cases); Tauc gap 13% low and 23% (31 cases, and 1 with no value). Over amorphous materials of all sorts, they were 1% high and 2% for 50 bond lengths, and 1% high and 13% for 53 coordination numbers. No formation energy or thermal conductivity was compared.", "properties": {"density": {"bar": "met", "least_change_taken_as_resolved": "12%"}, "Young's modulus": {"bar": "missed, with an error in a change of 21% (23% among films), against a bar of 11% and 64% for predicting no change", "least_change_taken_as_resolved": "26%"}, "refractive index": {"bar": "missed, with an error in a change of 4.1% among films, against a bar of 3.5% and 19% for predicting no change", "least_change_taken_as_resolved": "7%"}, "dielectric constant κ": {"bar": "missed, with an error in a change of 37% (45% among films), against a bar of 15% and 90% for predicting no change", "least_change_taken_as_resolved": "57%"}, "Tauc gap": {"bar": "missed, with an error in a change of 23%, against a bar of 9% and 39% for predicting no change", "least_change_taken_as_resolved": "26%"}, "mean bond length": {"bar": "missed, with an error in a change of 2.7% among films, against a bar of 2% and 22% for predicting no change", "least_change_taken_as_resolved": "4%"}, "mean coordination number": {"bar": "missed, with an error in a change of 13% (15% among films), against a bar of 10% and 69% for predicting no change", "least_change_taken_as_resolved": "17%"}}}, "density_g_per_cm3": {"mean": 5.634, "standard_error": 0.057, "cells": 6}, "youngs_modulus_gpa": {"mean": 91.284, "standard_error": 5.668, "cells": 6}, "refractive_index": {"mean": 1.94, "standard_error": 0.018, "cells": 4}, "static_dielectric_constant": {"mean": 12.013, "standard_error": 0.485, "cells": 4}, "tauc_gap_ev": {"mean": 4.578, "standard_error": 0.048, "cells": 4}, "mean_coordination": {"mean": 5.055, "standard_error": 0.064, "cells": 6}, "mean_bond_length_angstrom": {"mean": 1.87, "standard_error": 0.003, "cells": 6}, "formation_energy_ev_per_atom": {"mean": -3.046, "standard_error": 0.004, "cells": 6}, "neighbours": {"Al": {"O": {"number": 4.458, "median_distance_angstrom": 1.789}}, "O": {"Al": {"number": 0.268, "median_distance_angstrom": 1.789}, "Si": {"number": 0.38, "median_distance_angstrom": 1.624}, "Ta": {"number": 1.342, "median_distance_angstrom": 1.947}, "Ti": {"number": 0.31, "median_distance_angstrom": 1.911}}, "Si": {"O": {"number": 4.0, "median_distance_angstrom": 1.624}}, "Ta": {"O": {"number": 5.594, "median_distance_angstrom": 1.947}}, "Ti": {"O": {"number": 5.167, "median_distance_angstrom": 1.911}}}, "spectrum": {"note": "Near and below the gap it includes the defect states that so fast a quench leaves.", "photon_energy_ev": [3.6, 4.1, 4.6, 5.1, 5.6, 6.1, 6.6, 7.1, 7.6], "epsilon_2": [0.0, 0.0, 0.033, 0.379, 1.317, 2.578, 3.73, 4.198, 4.086]}, "notes_on_the_results": {"remarks": ["HSE06's highest filled and lowest empty levels at Γ, which may be a defect's, lie 4.66, 4.60, 4.29, 4.49 eV apart in the cells. It puts the six levels on each side of the gap 1.21 eV further apart, on average, than r²SCAN does.", "Tauc's line is fitted to the cells' mean r²SCAN spectrum of independent electrons, raised by that much, where α is 30,000 to 200,000 cm⁻¹. α first reaches 10,000 cm⁻¹ at 4.80 eV and 100,000 cm⁻¹ at 5.45 eV.", "The cells' own indices are 1.939, 1.931, 1.903, 1.988, and those cells' mean density is 5.611 g/cm³."]}, "run_times": ["melt and quench on the learned potential PET-MAD-S 1.6 (with VASP's single points, to correct its pressure), 6 runs (96 to 99 atoms): 6,638 to 7,207 s each on 4 vCPUs (AMD EPYC).", "r²SCAN+rVV10 relaxation in VASP, 6 runs (96 to 99 atoms): 743 to 1,677 s each on 16 vCPUs (AMD EPYC, Intel Xeon).", "r²SCAN response to a field in VASP, 4 runs (96 to 99 atoms): 965 to 2,321 s each on 16 vCPUs (AMD EPYC, Intel Xeon).", "r²SCAN+rVV10 force constants in VASP, 4 runs (96 to 99 atoms): 542 to 884 s each on 16 vCPUs (AMD EPYC).", "r²SCAN+rVV10 elastic constants in VASP, 6 runs (96 to 99 atoms): 1,264 to 1,607 s each on 16 vCPUs (AMD EPYC).", "HSE06 levels in VASP, 4 runs (96 to 99 atoms): 148 to 257 s each on 16 vCPUs (AMD EPYC).", "r²SCAN optical spectrum in VASP, 4 runs (96 to 99 atoms): 462 to 820 s each on 16 vCPUs (AMD EPYC).", "r²SCAN response to a field in VASP (again, by damped steps, as the Born charges had missed their sum rule) (96 atoms): 2,369 s on 16 vCPUs (AMD EPYC)."]}